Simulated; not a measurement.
{"formula": "CoSb3", "space_group": "Im-3", "property": "relaxed structure and ground state", "method": {"name": "r²SCAN", "program": "VASP 6.6.1", "in_general": "The crystal is relaxed with density functional theory in VASP, a plane-wave PAW code, using r²SCAN, a meta-GGA functional, with spin. DFT starts from a learned potential's guess (PET-MAD or PET-OMat) where that lies near the starting structure, and from the starting structure too where the guess goes far. A few collinear magnetic orders are tried wherever a moment survives, and the relaxation keeps the starting symmetry unless such an order lowers it. All this is at 0 K, for perfectly ordered crystals, without zero-point energy, spin–orbit coupling, a Hubbard U or long-range dispersion forces. VASP gives the energies, forces and stresses, and our own optimiser moves the atoms and the cell, with the stress corrected for the finite cutoff.", "caveats": ["r²SCAN puts the magnetic metals Cr, Fe and Co too low in energy beside many of their compounds, so one that has been made can seem unstable, most of all where that element is among its competing phases. In our tests, the formation energies of CoSb, Co₂P, Zr₂Co, HfCo₂, FeGe, FeSi and Cr₃Si lay about 0.1 to 0.2 eV per atom above measured ones, but those of Pt's alloys with Cr or Fe (CrPt₃, FePt, FePt₃ and Fe₃Pt) lay about as far below."]}, "notes": ["r²SCAN puts the magnetic metals Cr, Fe and Co too low in energy beside many of their compounds, so one that has been made can seem unstable, most of all where that element is among its competing phases. In our tests, the formation energies of CoSb, Co₂P, Zr₂Co, HfCo₂, FeGe, FeSi and Cr₃Si lay about 0.1 to 0.2 eV per atom above measured ones, but those of Pt's alloys with Cr or Fe (CrPt₃, FePt, FePt₃ and Fe₃Pt) lay about as far below."], "values": {"volume_Å3_per_atom": 23.25, "density_g_per_cm3": 7.57, "formation_energy_eV_per_atom": -0.138, "cohesive_energy_eV_per_atom": 3.21, "band_gap_eV": 0.44, "least_direct_gap_eV": 0.44, "magnetic_order": "none"}, "structure": {"cell": {"a": 9.061}, "sites": [["Co", "8c", 0.25, 0.25, 0.25], ["Sb", "24g", 0, 0.1586, 0.334]], "relaxed_in": "r²SCAN", "starting_structure": "a measured one from the Crystallography Open Database", "before_relaxation": {"space_group": "Im-3", "cell": {"a": 9.035}, "sites": [["Co", "8c", 0.25, 0.25, 0.25], ["Sb", "24g", 0, 0.1602, 0.3351]]}}, "measured": ["Measured at an unlisted temperature: a = 9.035 Å (Acta Chemica Scandinavica A 28, 99, 1974; COD 9015513). The relaxed volume is 0.9% larger. In the measured cell, the relaxed fractional coordinates put every atom within 0.02 Å of its measured place."], "notes_on_the_results": {"notes": ["Relaxed CoSb₃: space group Im-3, 16 atoms in the primitive cell, 23.25 Å³ per atom, 7.57 g/cm³", "Neighbours: Co has 6 Sb at 2.53 Å [octahedron, angles 86 to 94°]. Sb has 2 Co at 2.53 Å (127° apart) and 2 Sb at 2.87 and 3.01 Å.", "Formation energy: −0.138 eV per atom, from ferromagnetic fcc Co (space group Fm-3m, lower in r²SCAN than its usual form) and rhombohedral Sb (space group R-3m).", "Magnetism: no moments survive from a start with parallel spins.", "Band gap (r²SCAN): 0.44 eV, direct, at Γ."]}, "run_times": {"this_calculation": ["VASP, r²SCAN single point, 2 runs (16 atoms): 12 min (4×4×4 k-mesh) and 12 min (3×3×3 k-mesh, spin-polarised, light settings) on 4 vCPUs (AMD EPYC).", "The learned potential PET-OMat, finite-difference Hessian to precondition DFT's relaxation (16 atoms): 12 s on 4 vCPUs (AMD EPYC).", "VASP, r²SCAN relaxation (16 atoms, 3×3×3 k-mesh, 2 steps): 7.5 min on 16 vCPUs (AMD EPYC).", "VASP, r²SCAN single point with band energies (16 atoms, 4×4×4 k-mesh, bands at 54 k-points): 19 min on 16 vCPUs (Intel Xeon).", "Together these used 8.6 vCPU-hours."]}}